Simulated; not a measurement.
{"formula": "FrAuBr3", "space_group": "I4/mmm", "property": "relaxed structure and formation energy", "method": {"name": "r²SCAN+rVV10", "program": "dft", "known_error": "On compounds with a large volume per atom in our tests, it missed measured formation enthalpies by 0.06 eV per atom and volumes by 1.7% on average."}, "notes": ["A learned potential took the relaxation's first steps, and DFT finished it. No distortion of lower symmetry was looked for, except any that an order of spins or orbitals brings, so the crystal may be unstable against one.", "The values with spin–orbit coupling rest on a further run, with no atom moved. All the others leave it out.", "The hull is built from a list of measured and predicted phases of these elements, in the same method. Most of those were relaxed by a learned potential and then loosely by DFT, which in a few left the potential's cell as it was.", "A label such as Au1 counts that element's sites, in the structure's order.", "The formation energy is relative to bcc Fr (a calculated form, as the solid has never been made), fcc Au and solid Br₂.", "Nearly all the compounds of Fr from which the hull is built are copies of like elements' compounds, so a missing competing phase is likelier than usual.", "Francium has no stable isotope, so this crystal is radioactive."], "caution": "Some of these results are doubtful; see the notes after them.", "values": {"formation_energy_eV_per_atom": -1.01, "energy_above_hull_meV_per_atom": 0, "band_gap_eV": 0.51, "gap_is_direct": false, "least_direct_gap_eV": 0.55, "density_g_per_cm3": 6.49, "volume_Å3_per_atom": 33.76, "magnetic_order": "none", "formation_energy_with_spin_orbit_eV_per_atom": -1.004, "band_gap_with_spin_orbit_eV": 0.49, "least_direct_gap_with_spin_orbit_eV": 0.53, "dimensions_of_bonding": 3, "is_polar": false, "nearest_neighbours_Å": {"Au–Br": 2.45, "Fr–Br": 3.88}, "neighbours": {"Fr": "12 Br (4 at 3.88 and 8 at 3.94 Å) [FrBr₁₂ cuboctahedron]", "Au1": "6 Br (2 at 2.45 and 4 at 2.97 Å, the nearest two 180° apart)", "Au2": "6 Br (4 at 2.49 and 2 at 3.22 Å) [AuBr₄ square]", "Br1": "2 Au at 2.45 and 3.22 Å (180° apart) and 4 Fr at 3.88 Å", "Br2": "2 Au at 2.49 and 2.97 Å (180° apart) and 4 Fr at 3.94 Å"}, "lowest_mixture_of_other_formulas": [{"formula": "FrAuBr4", "space_group": "C2/c", "share_of_atoms": 0.8, "formation_energy_eV_per_atom": -0.857, "structure_is_by_analogy": true}, {"formula": "FrBr", "space_group": "Pm-3m", "share_of_atoms": 0.133, "formation_energy_eV_per_atom": -1.992, "structure_is_by_analogy": true}, {"formula": "Au", "share_of_atoms": 0.067}], "energy_above_that_mixture_meV_per_atom": -60}, "structure": {"cell": {"a": 7.718, "c": 11.334}, "sites": [["Fr", "4d", 0, 0.5, 0.25], ["Au", "2a", 0, 0, 0], ["Au", "2b", 0, 0, 0.5], ["Br", "4e", 0, 0, 0.2158], ["Br", "8h", 0.2716, 0.2716, 0]], "relaxed_in": "r²SCAN+rVV10", "before_relaxation": {"source": "a guess, made by putting other elements into another crystal's structure, with its cell estimated from like compounds, by learned potentials and a fit to DFT's volumes", "space_group": "I4/mmm", "cell": {"a": 7.875, "c": 11.621}, "sites": [["Fr", "4d", 0, 0.5, 0.25], ["Au", "2a", 0, 0, 0], ["Au", "2b", 0, 0, 0.5], ["Br", "4e", 0, 0, 0.2126], ["Br", "8h", 0.2731, 0.2731, 0]]}}, "notes_on_the_results": {"notes": ["With a gap as narrow as this crystal's, r²SCAN+rVV10 can put the wrong valley lowest, as it does in Ge.", "Through its 6 Br, each Au shares corners with 6 Au (Au–Br–Au 180°). That count leaves out Fr.", "Another structure of this formula, one built by analogy with a form of RbAuBr₃, in space group C2/m, is level with the crystal, and has nearly the same volume.", "The relaxed crystal is itself among the listed phases, one built by analogy with a form of CsAuBr₃.", "No moments survive from a start with parallel spins.", "The band gap is indirect, from a point near k = (0.42, 0, 0.02) to a point near k = (0.5, 0, 0.11). At their nearest, the two edges' k-points lie 0.08 Å⁻¹ apart. The least direct gap lies at a point near k = (0.45, 0, 0.05). Here k is in the reciprocal axes of the conventional cell.", "Spin–orbit coupling changes the gap by at most a third, and on average narrows the direct gaps by under a third of the least one, so the bands are taken not to be inverted by it.", "In our tests on compounds of Rh, Ir, Pd, Pt or Au with oxygen or a halogen, so narrow a gap in r²SCAN+rVV10 was typically 45 to 65% narrower than HSE06's, which may itself be too wide."]}, "run_times": {"relaxation_and_ground_state": ["The learned potential PET-MAD, first guess at the structure, which DFT may not use (10 atoms): 16 s on 4 vCPUs (AMD EPYC).", "r²SCAN+rVV10 single point, 4 runs (10 atoms): from 36 s (75 k-points) to 1.8 min (3×3×3 k-mesh, spin-polarised) on 4 vCPUs (Intel Xeon), summing to 4.3 min.", "r²SCAN+rVV10 relaxation (10 atoms, 75 k-points, 4 steps): 46 s on 16 vCPUs (Intel Xeon).", "r²SCAN+rVV10 single point with band energies (10 atoms, 75 k-points, bands at 60 k-points): 20 s on 16 vCPUs (Intel Xeon).", "r²SCAN+rVV10 single point with band energies, 3 runs (10 atoms, 75 k-points): from 41 s (bands at 11 k-points) to 64 s (bands at 33 k-points) on 4 vCPUs (Intel Xeon), summing to 2.5 min.", "r²SCAN+rVV10+SOC single point with band energies, 2 runs (10 atoms, 75 k-points): 48 s (bands at 11 k-points) and 5.2 min (with a search for the band edges over many further k-points) on 16 vCPUs (Intel Xeon).", "Together these used 2.4 vCPU-hours."]}}